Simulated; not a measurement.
{"formula": "Sr2NiIr2", "space_group": "Immm", "property": "optical response and colour of a metal", "method": {"name": "r²SCAN", "program": "dft", "known_error": "In our tests on 21 metals, its reflectance near 633 nm missed the measured one by 4 percentage points in the median, but by 19 to 28 in copper, TiN and AuAl₂, and in an earlier test by 38 in VN."}, "notes": ["The spectrum is that of independent particles, without local fields or spin–orbit coupling. The free electrons' damping isn't calculated, but taken as 0.1 eV. The transitions between bands are smeared by 0.1 eV, and their lifetimes, which would smooth peaks and dips, are left out.", "A reflectance is a flat surface's at normal incidence, and the colour is that of its mirror reflection in daylight. They and ε are means over polarisations. The film is free-standing and has that mean ε, and the sunlight is AM1.5G. The sphere is far smaller than the wavelength, and a value for a range is a mean over photon energy.", "The lowest plasmon is taken as the first energy at which ε₁ rises through zero with an ε₂ under 2, or under 5 if that zero is sharp. The strongest peak of energy loss can lie far higher. Over 8 eV ε₁ often grazes zero, so the plasmon can be many eV wide, and another zero could have counted. Its energy hasn't been tested against measurement."], "values": {"unscreened_plasma_energy_of_free_electrons_eV": 5.21, "least_unscreened_plasma_energy_over_polarisations_eV": 1.22, "polarisation_of_plasmon_and_onset": "along b", "lowest_plasmon_eV": 9.2, "interband_onset_eV": null, "reflectance_percent": {"450 nm": 47, "550 nm": 47, "633 nm": 51, "650 nm": 52}, "permittivity_at_633_nm": {"ε1": -0.77, "ε2": 12}, "interband_ε2": {"0.5 eV": 12, "0.75 eV": 14, "1 eV": 16, "1.25 eV": 15, "1.5 eV": 15, "2 eV": 11, "3 eV": 10, "5 eV": 6.5}, "plasmonic_quality_−ε1/ε2_at_633_nm": 0.06, "colour_CIELAB": {"L*": 75, "a*": 2, "b*": 1, "C*": 2}, "sunlight_absorbed_by_an_opaque_piece_percent": 47, "daylight_through_a_10_nm_film_percent": 34, "width_of_hyperbolic_range_eV": 0.56, "absorption_of_a_small_sphere_in_water_um2_per_um3": {"400 to 700 nm": 15, "700 to 1350 nm": 5.6}, "mean_interband_ε2_from_800_to_2500_nm": 15}, "structure": {"cell": {"a": 4.504, "b": 4.991, "c": 9.709}, "sites": [["Sr", "4i", 0, 0, 0.3082], ["Ni", "2b", 0, 0.5, 0.5], ["Ir", "4g", 0, 0.2521, 0]], "relaxed_in": "r²SCAN", "starting_structure": "a calculated one from the Alexandria database"}, "ground_state": {"method": "r²SCAN", "program": "dft", "energy_above_hull_meV_per_atom": 30, "magnetic_order": "none"}, "notes_on_the_results": {"notes": ["The free electrons' plasma energy is 5.21 eV (5.0 along a, 7.4 along b and 1.2 along c). The plasmon is given for light polarised along b, where the crystal conducts best. With the transitions between bands, the lowest plasmon lies at 9.20 eV, where that polarisation's ε₁ rises through zero and ε₂, with the free electrons' part, is 1.3.", "Up to 8 eV, the mean ε₂ of the transitions between bands has a local peak of 17 at 0.9 eV. For light polarised along b, the ε₂ of the transitions between bands is already over 1 at 0.3 eV, the lowest energy that is looked at, so no onset is given. A clear window, in which it stays under 1 just above the plasmon, is looked for only where the plasmon lies under 5 eV.", "At 633 nm, by axis, ε is 0.45 + 12i along a, −15 + 15i along b and 12 + 8.2i along c. Depending on the polarisation, it reflects 45% along a, 72% along b and 36% along c, a contrast of 36 points.", "The absorption of a small sphere of it in water has no strong, clear peak between 0.5 and 5 eV, but rises to 84 μm² per μm³ by 5 eV. The sphere's plasmon needs ε₁ near −3.5 and a small ε₂.", "From 0.49 eV to 1.05 eV the crystal is hyperbolic: ε₁ is negative for one polarisation and positive for another, and in both larger in size than ε₂. The loss matters least at 0.64 eV, where ε is −49 + 21i along a, −104 + 42i along b and 11 + 4.9i along c. Its lower end is set by the positive ε₁, and just beyond it ε is 5.4 + 5.5i along c. Its upper end is set by the negative ε₁, and just beyond it ε is −33 + 33i along b."]}, "run_times": {"this_property": ["r²SCAN single point with independent-particle optics (5 atoms, 600 k-points, 57 empty bands): 12 min on 4 vCPUs (Intel Xeon 6975P-C)."]}}